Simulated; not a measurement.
{"formula": "MoFe2P12", "space_group": "Pbcn", "property": "Mössbauer parameters", "of": {"nucleus": "57Fe"}, "method": {"name": "r²SCAN", "program": "dft", "known_error": "In our tests its isomer shifts missed 37 measured ones by 0.07 mm/s on average, and its splittings were typically a quarter off, but far more in FeSi, FeP and FeSe and where d orbitals are nearly degenerate."}, "notes": ["The parameters are for atoms at rest. Velocities are for the γ ray of 14.41 keV. The splitting has the sign of eQVzz, for the excited level's tabulated quadrupole moment Q of +160 mb (Stone, IAEA, INDC(NDS)-0833, 2021).", "The isomer shift is against α-iron, at room temperature, from the density at the nucleus by a straight line that is fitted to the measured shifts of 37 sites.", "The remaining notes are on the crystal's structure and ground state.", "r²SCAN puts the magnetic metals Cr, Fe and Co too low in energy beside many of their compounds, so one that has been made can seem unstable, most of all where that element is among its competing phases."], "caution": "The crystal's structure or ground state is in some doubt; see the notes after the results.", "structure": {"cell": {"a": 13.734, "b": 5.676, "c": 11.102}, "sites": [["Mo", "4c", 0, 0.1001, 0.25], ["Fe", "8d", 0.1505, 0.3961, 0.5417], ["P", "8d", 0.0081, 0.2461, 0.6012], ["P", "8d", 0.0872, 0.4381, 0.3559], ["P", "8d", 0.0917, 0.235, 0.0609], ["P", "8d", 0.1686, 0.016, 0.8044], ["P", "8d", 0.1893, 0.3807, 0.7295], ["P", "8d", 0.2025, 0.0315, 0.5002]], "relaxed_in": "r²SCAN", "starting_structure": "a measured one from the Crystallography Open Database"}, "values": {"sites": {"Fe": {"isomer_shift_mm_per_s": -0.02, "quadrupole_splitting_mm_per_s": 0.48, "Vzz_1e21_V_per_m2": 2.87, "asymmetry": 0.13, "Vzz_axis": "at 12° to its shortest bond (to P)"}}}, "ground_state": {"method": "r²SCAN", "program": "dft", "energy_above_hull_meV_per_atom": 3, "magnetic_order": "none"}, "notes_on_the_results": {"notes": ["By Löwdin's projections, Fe's d orbitals hold 7.13 electrons, and dxy + dx²−y² − (dxz + dyz)/2 − dz² is +0.08, with z along the axis of Vzz. These counts move charge from anions to cations, so they compare only between sites with like neighbours, and to about 0.03 electron. A positive imbalance makes Vzz more positive, but uneven p orbitals, which aren't counted, often outweigh it.", "The remaining notes are on the crystal's structure and ground state.", "In r²SCAN, a gap as narrow as this crystal's is often half the real one, or less."]}, "run_times": {"this_property": ["r²SCAN single point with electric field gradients (60 atoms, 60 k-points): 42 s on 16 vCPUs (AMD EPYC).", "r²SCAN single point (60 atoms, 60 k-points): 95 s on 16 vCPUs (AMD EPYC).", "Together these used 37 vCPU-minutes."]}}